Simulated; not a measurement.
{"film": "amorphous InGaZnO₄ of low density (5.53 g/cm³)", "defect": "one H in an oxygen vacancy", "method": "Plane-wave PAW DFT in VASP 6.6.1, with the potentials In_d, Ga_d_GW, Zn, O and H, at 450 eV, in a periodic amorphous cell of about 72 metal atoms, made self-consistent at the one k-point (¼, ¼, ¼). Each run begins with a rough one in PBEsol, which in a charged cell gives a BRMIX warning, as it starts from neutral atoms. Every run is a single point at a structure that r²SCAN relaxed in our DFT code, in a cell that a learned potential had quenched. A defect's structure is a minimum from a search about one site. It needn't be the lowest there, nor its charge the stable one. The cell has one defect for about 100 O, and a uniform background cancels any charge. Its O are matched to the perfect film's by the least movement, which also names any vacant site, and a distance from the defect is from the nearest of that site and its H. r²SCAN and LAK are meta-GGAs, and HSE06 is a screened hybrid. A shift is a core electron's binding energy, as XPS sees it, less its element's mean in the perfect cell. An initial-state shift has no hole, and is that of the depth of r²SCAN's 1s level, for the metals too. A shift with the hole comes from the cost in total energy of taking an electron from one atom's O 1s, In 3d, Ga 2p or Zn 2p shell and out of the cell, while the valence electrons relax, without spin, and the atoms and the other core electrons are held. That cost less the 1s level's depth is set against its mean over eight O, or two atoms of that metal, drawn at random from the perfect cell, and the difference is added to the initial-state shift. A defect's cell is aligned with the perfect one on the levels of the half of the atoms that lie furthest from the defect. The atoms described are any hydroxyl's O, the nearest metal to any H on metal and, where electrons are trapped, the nearby metal or pair of metals whose spheres gain most s electrons in r²SCAN. Beside an H, those must also match the metals that hold the electrons in our DFT code. If that leaves no O or no metal, the most changed one is added, which is that within 4 Å whose 1s level the defect moves most, up or down. In, Ga and Zn count as bonded to O within 2.65, 2.35 and 2.5 Å, and to H within 2.45, 2.2 and 2.25, and H to O within 1.3.", "film's_making": "The film is modelled by 8 cubic, periodic and stoichiometric cells of 168 atoms, with no surface and no hydrogen of their own. A learned potential cooled each from a melt, at 10 K/ps from 1,900 to 700 K, in a swollen box that it then released, which left it less dense, with wider voids. r²SCAN relaxed the cells to zero pressure, though a cube keeps a shear stress of about 1 GPa, and aged them: it put a vacancy (neutral, and +2) or a proton at each O, or a hydride beside each metal atom, relaxed, undid that and relaxed again, and kept any form that was over 0.04 eV lower with no O–O or metal–metal bond. A wider search can still find lower ones. A sputtered or ALD film isn't made so, and its structure may differ.", "known_errors": "An initial-state shift can have the wrong sign beside a defect: in our first 450 or so defects, r²SCAN's hole added 0.4 to 1.0 eV at a hydroxyl, and took 0.3 to 1.0 eV from a metal with trapped electrons, 0.2 ± 0.1 from a hydride's metal and 0.1 ± 0.2 from an O beside a vacancy. Beside a charged defect that was alone, with no free carriers, the shifts would be roughly 0.2 eV higher for each positive charge and lower for each negative one, which can be 100% of them, and that isn't added. The few drawn atoms leave the zero of the shifts with a hole unsure by about 0.04 eV, or 8% of a shift of 0.5 eV. In five defects' cells, a cutoff of 600 eV or four k-points moved r²SCAN's shifts by at most 0.01 eV, or 2% of their mean size. Between gases, such shifts were within about 5% of those of PySCF with all electrons, though each metal had only two or three gases. No larger cell was tried, and no second code has repeated a film.", "lab_check": "Against hydroxyls' measured O 1s shifts in eight crystalline hydroxides and oxyhydroxides, r²SCAN's were 14% (0.16 eV) off on average, mostly too small, which passes our bar of 25%. LAK's and HSE06's were 12% off. In amorphous InGaZnO₄, ZnGa₂O₄ and ZnAl₂O₄, seven separations of O 1s from a metal's line, less the same in that metal's own oxide, were 92% (0.23 eV) off in r²SCAN, which misses that bar, though the sources themselves scatter by 0.1 to 0.3 eV. The shifts of metal–metal bonds in GaSe and InSe had the right sign and were 33% too small, but are too few for a test. No shift at a vacancy or a hydride was checked.", "series": "XPS shifts: single H atoms in oxygen vacancies in amorphous InGaZnO₄ of low density (5.53 g/cm³)", "cell": {"name": "cell 8, site 85", "atoms_with_no_defect": "In24 Ga24 Zn24 O96", "side_Å": 13.19, "film's_density_g/cm³": 5.53}, "charge": "+1", "hydrogen_is": "H on metal", "metals_about_the_vacant_site_in_the_perfect_film": "In2Zn", "atoms_within_4_Å_of_the_defect_or_described_below,_by_their_numbers_in_this_cell,_xyz_in_Å": "the vacant site: 0.42 -0.01 0.10; H 167: 0.00 0.00 0.00; In 21: -0.37 1.70 -0.79; In 15: -0.30 -1.93 -0.03; O 130: 1.77 2.24 -0.23; Zn 57: 2.98 0.85 0.22; O 72: 1.54 -2.44 0.95; O 135: -2.19 -1.54 0.99; O 152: 0.30 1.05 -2.66; O 149: -1.75 -1.45 -1.81; O 124: -1.60 2.47 1.11; O 127: -2.69 1.33 -1.11; O 116: 3.22 0.20 1.97; Zn 61: -1.03 -0.19 -3.21; O 136: -1.39 0.42 3.14; In 12: -3.44 -0.75 -0.69; O 81: 0.38 -3.16 -1.66; Zn 69: 2.82 -1.73 2.22; Ga 41: -2.83 -0.48 2.42; O 153: 3.98 0.03 -1.15; O 118: 1.41 -1.02 3.75; Ga 44: -3.30 2.09 0.53; O 110: -0.57 3.70 -1.27", "atoms": [{"line": "O 1s of atom 130", "is": "the most changed O within 4 Å", "neighbours_(and_how_many_O_each_metal_has)": "Ga at 1.89 Å (4 O), Zn at 1.89 Å (3 O), Zn at 2.08 Å (4 O), In at 2.28 Å (5 O)", "from_the_defect_Å": 2.64, "in_the_perfect_film": "Ga at 1.84 Å (4 O), Zn at 1.98 Å (4 O), Zn at 1.99 Å (4 O), In at 2.28 Å (6 O)", "moved_from_there_Å": 0.07, "initial-state_shift_in_r²SCAN_eV": 0.72, "of_which_the_change_from_the_perfect_film_eV": 0.64, "shift_with_the_hole_eV": {"r²SCAN": 0.64, "LAK": 0.63, "HSE06": 0.65}}, {"line": "In 3d of atom 21", "is": "the nearest metal to an H on metal", "neighbours": "O at 2.06, 2.09, 2.28, 2.37 and 2.39 Å; H at 1.91 Å; nearest metal Zn at 3.15 Å", "from_the_defect_Å": 1.91, "in_the_perfect_film": "O at 2.07, 2.07, 2.11, 2.28, 2.39 and 2.48 Å; nearest metal Zn at 3.10 Å", "moved_from_there_Å": 0.04, "initial-state_shift_in_r²SCAN_eV": 0.4, "of_which_the_change_from_the_perfect_film_eV": 0.54, "shift_with_the_hole_eV": {"r²SCAN": 0.18, "LAK": 0.2, "HSE06": 0.19}}], "other_atoms_within_4_Å": {"columns": "the atom (and its neighbours), its distance from the defect in Å, its initial-state shift in r²SCAN, and the change in that from the perfect film, in eV", "rows": ["In 15 (5 O and 1 H, was 6 O) 1.96 0.45 0.65", "Zn 57 (3 O, was 4 O) 2.70 0.77 1.09", "O 72 (InGaZn) 2.81 -0.01 0.25", "O 135 (In2Ga2) 2.85 0.06 0.09", "O 152 (In2Zn) 2.87 -0.23 0.18", "O 149 (In3Zn) 2.91 -0.08 0.12", "O 124 (In3Ga) 3.15 0.34 0.11", "O 127 (In2Ga2) 3.20 0.63 0.03", "O 116 (InZn3) 3.38 0.37 0.25", "Zn 61 (4 O) 3.38 -0.28 0.05", "O 136 (InGa2) 3.46 -0.02 0.06", "In 12 (6 O) 3.59 0.40 0.05", "O 81 (In4) 3.59 0.01 0.10", "Zn 69 (5 O) 3.64 0.17 0.16", "Ga 41 (4 O) 3.76 -0.29 0.02", "O 153 (GaZn2) 3.77 0.24 0.27", "O 118 (InGa2Zn) 3.92 0.12 0.18", "Ga 44 (4 O) 3.94 0.26 0.04", "O 110 (In2Zn) 3.95 -0.56 0.07"]}, "initial-state_shifts_in_r²SCAN_of_the_cell's_95_O": {"mean_change_from_the_perfect_film_of_the_13_within_4_Å_eV": 0.18, "greatest_eV": {"here": 1.15, "at_the_same_sites_in_the_perfect_film": 1.15}, "number_over_+0.8_eV": {"here": 2, "at_the_same_sites_in_the_perfect_film": 2}}, "rough_addition_to_the_shifts_beside_the_defect_if_it_were_alone,_with_no_background_or_free_carriers,_as_a_point_charge_in_the_film's_calculated_static_permittivity_eV": 0.23, "mean_seconds_for_one_hole_on_16_vCPUs,_with_the_last_two_starting_from_r²SCAN's_orbitals": {"the start in PBEsol": 278, "r²SCAN": 418, "LAK": 484, "HSE06": 2646}, "run_times": ["r²SCAN ground state, with core levels and field gradients, in VASP, 2 runs (168 atoms): 482 to 925 s each on 16 vCPUs (AMD EPYC).", "single points with a core hole in r²SCAN, then LAK, then HSE06, in VASP, 2 runs (168 atoms): 3,660 to 3,996 s each on 16 vCPUs (AMD EPYC, Intel Xeon).", "LAK ground state, with core levels and field gradients, in VASP (168 atoms): 564 s on 16 vCPUs (AMD EPYC).", "HSE06 ground state, with core levels and field gradients, in VASP (168 atoms): 3,574 s on 16 vCPUs (Intel Xeon)."]}